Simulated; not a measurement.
{"formula": "LiBaSbS3", "space_group": "Pbam", "property": "spin–orbit splittings at the band edges", "method": {"name": "r²SCAN with spin–orbit coupling", "program": "dft", "known_error": "In our tests on 11 semiconductors with no atom heavier than tellurium, r²SCAN's split-off energies were typically 5% under the measured ones (in Carrier and Wei, arXiv:cond-mat/0403409), while its gaps are usually too narrow, and its spin splittings have had only one test against measurement (Sakano et al., arXiv:1205.3005)."}, "notes": ["The bands, and so the gap, were made self-consistent with spin–orbit coupling, with no atom moved.", "The crystal has an inversion, which with time reversal keeps every level twofold, so no band's spins are split.", "Coordinates of k are in the reciprocal axes of the conventional cell.", "The remaining notes are on the crystal's structure and ground state.", "The gap in r²SCAN+rVV10 is typically 20 to 30% too narrow, by our tests."], "values": {"r²SCAN_gap_without_the_coupling_eV": 2.24, "r²SCAN_gap_with_the_coupling_eV": 2.22, "valence_top_at": "zone-boundary point k = (0, 0, 0.5)", "conduction_bottom_at": "near k = (0.17, 0, 0)", "valence_spin_splitting_meV": 0, "valence_spin_splitting_coefficient_α_eV_Å": 0, "conduction_spin_splitting_meV": 0, "conduction_spin_splitting_coefficient_α_eV_Å": 0}, "structure": {"cell": {"a": 11.675, "b": 12.204, "c": 8.768}, "sites": [["Li", "8i", 0.2347, 0.1873, 0.245], ["Ba", "4g", 0.0057, 0.3331, 0], ["Ba", "4h", 0.1736, 0.9796, 0.5], ["Sb", "4g", 0.1995, 0.9655, 0], ["Sb", "4h", 0.0016, 0.2873, 0.5], ["S", "4g", 0.236, 0.7683, 0], ["S", "4h", 0.2084, 0.7254, 0.5], ["S", "8i", 0.0259, 0.1568, 0.2906], ["S", "8i", 0.1656, 0.5066, 0.205]], "relaxed_in": "r²SCAN+rVV10", "starting_structure": "a measured one from the Crystallography Open Database"}, "ground_state": {"method": "r²SCAN+rVV10", "program": "dft", "energy_above_hull_meV_per_atom": 0, "magnetic_order": "none"}, "notes_on_the_results": {"notes": ["Without the coupling, neither edge is a threefold level that lies clear of the other bands, so no split-off energy is given."]}, "run_times": {"this_property": ["r²SCAN single point, 2 runs (48 atoms): 11 s (12 k-points) and 25 s (54 k-points) on 16 vCPUs (AMD EPYC).", "r²SCAN single point with band energies, 3 runs (48 atoms, 12 k-points): from 19 s (bands at 7 k-points) to 33 s (bands at 48 k-points) on 16 vCPUs (AMD EPYC), summing to 83 s.", "r²SCAN+SOC single point with band energies (48 atoms, 12 k-points, with a search for the band edges over many further k-points): 84 s on 16 vCPUs (AMD EPYC).", "Together these used 54 vCPU-minutes."]}}